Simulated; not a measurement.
{"formula": "Sr2AgIn", "space_group": "P2_1/m", "property": "electric field gradients and quadrupole couplings", "method": {"name": "r²SCAN", "program": "dft", "known_error": "In our tests on 74 crystals, 83 quadrupole couplings of various elements lay typically 10% from the measured ones, and within 25% four times in five, though small ones can be far off."}, "notes": ["The gradients are for atoms at rest. Vzz is the tensor's principal value of largest size. A coupling is the size of eQVzz/h, for the isotope's tabulated quadrupole moment Q (Stone, IAEA, INDC(NDS)-0833, 2021). A site's number counts its element's sites in the structure's order.", "Spin–orbit coupling is left out, which can move the gradients at and beside In. In our tests it moved some heavy elements' by next to nothing, and Bi's in Bi₂Se₃ by over half."], "caution": "Some of these results are doubtful; see the notes after them.", "structure": {"cell": {"a": 6.268, "b": 4.959, "c": 9.22, "beta": 106.51}, "sites": [["Sr", "2e", 0.2113, 0.25, 0.4324], ["Sr", "2e", 0.7148, 0.25, 0.9257], ["Ag", "2e", 0.1651, 0.25, 0.7814], ["In", "2e", 0.6529, 0.25, 0.2789]], "relaxed_in": "r²SCAN", "starting_structure": "a calculated one from the Alexandria database"}, "values": {"sites": {"Sr1": {"Vzz_1e21_V_per_m2": -1.71, "asymmetry": 0.02, "isotope": "87Sr", "quadrupole_coupling_size_MHz": 12.6, "highest_NQR_line_MHz": 2.1}, "Sr2": {"Vzz_1e21_V_per_m2": 2.77, "asymmetry": 0.47, "isotope": "87Sr", "quadrupole_coupling_size_MHz": 20.4, "highest_NQR_line_MHz": 3.34}, "Ag": {"Vzz_1e21_V_per_m2": -13.2, "asymmetry": 0.21}, "In": {"Vzz_1e21_V_per_m2": 5.29, "asymmetry": 0.58, "Vzz_axis": "at 61° to its shortest bond (to Ag)", "isotope": "115In", "quadrupole_coupling_size_MHz": 98.7, "highest_NQR_line_MHz": 16.0}}}, "ground_state": {"method": "r²SCAN", "program": "dft", "energy_above_hull_meV_per_atom": 43, "magnetic_order": "none"}, "notes_on_the_results": {"notes": ["By Löwdin's projections, In's p orbital along the axis of Vzz holds 0.88 electrons, and the two across it 0.93 each on average. These counts move charge from anions to cations, so they compare only between sites with like neighbours, and to about 0.03 electron. In our tests an imbalance of under 0.2 electron followed the gradient poorly.", "At Sr1, Sr2 and Ag, a coarser mesh of k-points may change the gradient by up to a quarter, or by 0.04 × 10²¹ V/m² where it is small."]}, "run_times": {"this_property": ["r²SCAN single point with electric field gradients, 2 runs (8 atoms): 21 s (704 k-points) and 42 s (1,512 k-points) on 16 vCPUs (AMD EPYC).", "r²SCAN single point (8 atoms, 336 k-points): 16 s on 16 vCPUs (AMD EPYC).", "Together these used 21 vCPU-minutes."]}}